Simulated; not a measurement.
{"formula": "SrLa2YFe", "space_group": "P4/mmm", "property": "electric field gradients and quadrupole couplings", "method": {"name": "r²SCAN", "program": "dft", "known_error": "In our tests on 74 crystals, none a known magnet or with a U, 83 quadrupole couplings lay typically 10% from the measured ones, but small ones can be far off, and in four salts with nearly degenerate d orbitals Fe's Mössbauer splittings were mostly 1.6 to 3 times too large."}, "notes": ["The gradients are for atoms at rest. Vzz is the tensor's principal value of largest size. A coupling is the size of eQVzz/h, for the isotope's tabulated quadrupole moment Q (Stone, IAEA, INDC(NDS)-0833, 2021).", "The gradients are those of the magnetic state, whose order, uneven filling of the orbitals or slight distortion can give a site a gradient or an asymmetry that the structure's symmetry forbids. Where it makes a site's atoms differ, the largest is given. An NQR line leaves out the hyperfine field of that order, which would split it.", "The remaining notes are on the crystal's structure and ground state.", "r²SCAN puts the magnetic metals Cr, Fe and Co too low in energy beside many of their compounds, so one that has been made can seem unstable, most of all where that element is among its competing phases.", "r²SCAN can give a metal moments that are too large, or that the real one lacks, and can choose the wrong order."], "caution": "Some of these results are doubtful; see the notes after them.", "structure": {"cell": {"a": 5.567, "c": 5.718}, "sites": [["Sr", "1a", 0, 0, 0], ["La", "2e", 0, 0.5, 0.5], ["Y", "1c", 0.5, 0.5, 0], ["Fe", "1d", 0.5, 0.5, 0.5]], "relaxed_in": "r²SCAN", "starting_structure": "a calculated one from the Alexandria database"}, "values": {"sites": {"Sr": {"Vzz_1e21_V_per_m2": 1.61, "asymmetry": 0.0, "isotope": "87Sr", "quadrupole_coupling_size_MHz": 11.9, "highest_NQR_line_MHz": 1.98}, "La": {"Vzz_1e21_V_per_m2": -2.95, "asymmetry": 0.91, "Vzz_axis": "along c", "isotope": "139La", "quadrupole_coupling_size_MHz": 14.7, "highest_NQR_line_MHz": 2.87}, "Y": {"Vzz_1e21_V_per_m2": -12.5, "asymmetry": 0.0}, "Fe": {"Vzz_1e21_V_per_m2": -2.46, "asymmetry": 0.0}}}, "ground_state": {"method": "r²SCAN", "program": "dft", "energy_above_hull_meV_per_atom": 188, "magnetic_order": "antiferromagnetic"}, "notes_on_the_results": {"notes": ["At Sr, Y and Fe, a coarser mesh of k-points may change the gradient by up to a quarter, or by 0.04 × 10²¹ V/m² where it is small.", "Where the asymmetry is near 1, Vzz's sign and axis say little."]}, "run_times": {"this_property": ["r²SCAN single point with electric field gradients, 2 runs (10 atoms, spin-polarised): 46 s (512 k-points) and 85 s (1,134 k-points) on 16 vCPUs (Intel Xeon)."]}}